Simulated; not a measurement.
{"molecule": "Al(NH2)", "what": "How amidoaluminium ionises, takes up an electron and breaks into ions, in the gas", "formula": "H2AlN", "ligands": {"NH2": "amido"}, "about": "Each species is calculated as one molecule in vacuum, in its lowest form found. Molecules are chosen to fill series, and some have never been made.", "series": ["The ions of M(NH2), in the gas", "The ions of AlX, in the gas", "The ions of AlHₙ(NH2), in the gas", "The ions of AlMeₙ(NH2), in the gas", "The ions of AlFₙ(NH2), in the gas", "The ions of AlClₙ(NH2), in the gas", "The ions of Al(NH2)ₙ, in the gas", "Ions by the loss of NH2 from M(NH2), in the gas", "Ions by the loss of X from AlX, in the gas", "Ions by the loss of NH2 from AlHₙ(NH2), in the gas", "Ions by the loss of NH2 from AlMeₙ(NH2), in the gas", "Ions by the loss of NH2 from AlFₙ(NH2), in the gas", "Ions by the loss of NH2 from AlClₙ(NH2), in the gas", "Ions by the loss of NH2 from Al(NH2)ₙ, in the gas"], "method": {"program": "PySCF 2.15.1, with density fitting. Our own code converges most of its orbitals, by direct minimisation, moves the atoms, and does some of its sums in a faster order.", "structures": "Relaxed in ωB97X-D3(BJ) and def2-TZVP (def2-SVP on C and H past 12 atoms), with core potentials beyond Kr, and with diffuse s and p functions for an anion. Differences of its forces gave the harmonic vibrations. Hirshfeld's charges and spins rest on spherical, spin-restricted Hartree–Fock atoms in their ground configurations, with fractional fillings.", "search": "A neutral's shapes, conformers and spins were searched with the learned potential OrbMol-v2, and then with DFT. Each ion was relaxed in its likely spins, first in def2-SVP, from the neutral's structure, from forms that the potential proposed and, with up to 8 atoms, from stretched and bent ones. It's the lowest form that any start reached, even if its bonds changed. Other isomers weren't searched for, and may lie lower.", "energies": "Differences of single points on those structures, with all electrons and scalar relativity (X2C), in x2c-TZVPPall with diffuse s, p and d functions (on H, x2c-TZVPall with a diffuse s). Each electronic state is the lowest found in ωB97X-D3(BJ), and the other methods start from it. Open shells are unrestricted, and so is a singlet where that was found to lower it. The main method is ωB97M-V, whose VV10 term is added after convergence, and B2GP-PLYP is a double hybrid. Each species has the spin that is lowest in ωB97M-V, unless all three other functionals put another lower. PBE0, and r²SCAN more so, tend to spread a hole or an extra electron too widely, which makes such ions too stable. An anion counts only if it holds its electron, in ωB97M-V and at its own structure, since the energy of one that doesn't depends on the basis.", "CCSD(T)": "On BHandHLYP's determinant of the same state, in x2c-QZVPPall with diffuse s to f functions (on H, x2c-TZVPPall with diffuse s and p). The empty orbitals are cut to the natural ones with fillings over about 10⁻⁴, and MP2 adds the rest. The valence is correlated, with the outer core of groups 1 to 12 and the filled d shell of groups 13 and 14. It isn't extrapolated to a complete basis.", "shared_terms": "Every method's value includes the same spin–orbit shift, from two-component X2C with Boettger's screening, in a split-valence basis, with 30% exact and 70% non-collinear Slater exchange, whose spin part is scaled where a transition metal's spin would otherwise change. In tests that scaling itself lowered a state by up to 0.14 eV (2% of an ionisation energy), and which states had it isn't recorded. The shift can also miss much of a degenerate level's lowering, which matters most in small radicals of heavy metals. Adiabatic values and thresholds are for 0 K, with the same unscaled zero-point energies. Vertical ones have none. An affinity is positive where the anion lies below the neutral.", "neutrals_whose_search_was_refined_in_PBE0-D3(BJ)_in_dft": ["NH2"]}, "checks_against_measurements": ["On 58 measured vertical ionisation energies of main-group molecules (all closed-shell, and mostly halides, hydrides and organics), ωB97M-V is off by a mean of 0.14 eV (1.3%), which passes the limit of 3% that was set beforehand, as do its trends. Its mean signed error is -0.7%, and its largest is 0.64 eV. Its differences between related molecules are 8% off, and 123 of the 123 that are clearly not zero have the right sign. The other methods' mean errors are PBE0-D3(BJ) 2.6% on 58, r²SCAN-D4 3.9% on 58, B2GP-PLYP-D3(BJ) 1.5% on 58, CCSD(T) 0.8% on 57.", "On 34 measured adiabatic ionisation energies of main-group molecules (mostly small hydrides, halides and alkyls, and none of Ga, In, Sn or Zn), ωB97M-V is off by a mean of 0.16 eV (1.6%), which passes the limit of 3% that was set beforehand, as do its trends. It had no case like this one, so this counts as unchecked.", "On 16 measured thresholds of dissociative ionisation (of halomethanes, three hydrides and three carbonyls), ωB97M-V is off by a mean of 0.25 eV (2.1%), which passes the limit of 3% that was set beforehand, as do its trends. It had no case like this one, so this counts as unchecked.", "Vertical affinities and the other thresholds have no check of their own."], "check_of_the_search": "120 of these molecules, of up to 25 atoms, were drawn at random and calculated again from other starts, with twice the search. Of 63 main-group ones, 59 kept their ionisation energies and adiabatic affinity within 0.05 eV (about 0.5% of an ionisation energy), and in 1 a value changed by over 0.2 eV or only one search found the ion. Of 57 with a transition metal, 54 kept their ionisation energies and adiabatic affinity within 0.05 eV (about 0.5% of an ionisation energy), and in none a value changed by over 0.2 eV or only one search found the ion.", "check_in_a_second_code": "Psi4 1.11 repeated ωB97M-V's single points for 56 small molecules drawn at random, from its own first guess and with no search for the electronic state. Of 99 adiabatic ionisation energies and affinities, 88 agree within 0.02 eV (about 0.2% of an ionisation energy, or 1% of an affinity), and 9 differ by over 0.1 eV. In 8 of those Psi4's total energies are the higher, as they would be if it stopped in a higher state. The median difference is 0.3 meV. ", "ionisation": {"vertical_ionisation_energy": {"eV": {"ωB97M-V": 8.55, "PBE0-D3(BJ)": 8.41, "r²SCAN-D4": 8.27, "B2GP-PLYP-D3(BJ)": 8.41, "CCSD(T)": 8.54}, "agreement": "They agree on its sign, and span 0.28 eV (3% of ωB97M-V's).", "of_which_eV": {"spin–orbit": 0.0}}, "adiabatic_ionisation_energy": {"eV": {"ωB97M-V": 8.49, "PBE0-D3(BJ)": 8.34, "r²SCAN-D4": 8.2, "B2GP-PLYP-D3(BJ)": 8.34, "CCSD(T)": 8.48}, "agreement": "They agree on its sign, and span 0.29 eV (3% of ωB97M-V's).", "of_which_eV": {"zero-point": 0.01, "spin–orbit": 0.0}}, "the_ion's_relaxation_from_the_neutral's_structure_in_ωB97M-V_eV": -0.08, "the_orbital_that_is_emptied_in_ωB97M-V": {"percent_on": {"Al 3s": 65, "Al 3p": 15, "N 2p": 9, "N 2s": 4}, "rms_radius_Å": 1.6, "without_that_electron_it_is_a": "doublet"}}, "attachment": {"notes": ["At the neutral's structure, Al(NH2)⁻ isn't bound in these calculations, so no vertical affinity is given.", "No form of Al(NH2)⁻ was found that holds its electron and lies less than 1 eV above Al(NH2), in ωB97X-D3(BJ) and without zero-point energy."]}, "breaking": {"a_threshold_is": "The least energy that an electron has to bring, for two parts at rest in their lowest forms. An ion can appear later than that, since no barrier or rate of breaking is calculated, and attachment happens only at the molecule's resonances, which aren't calculated either. A negative threshold means that the step gives out energy. To break a bond into neutrals or an ion pair, an electron usually has to excite the molecule first, which can take several eV more than the energy given. Only the breaks that are listed were calculated, and another, such as one within a ligand or the loss of H2 or HX, may need less.", "breaks": [{"parts": [{"species": "Al", "name": "aluminium atom", "spins": {"Al": "doublet", "Al⁺": "singlet", "Al⁻": "triplet"}, "in_ωB97M-V_eV": {"adiabatic ionisation energy": 5.66, "adiabatic electron affinity": 0.32}}, {"species": "NH2", "name": "amino radical", "spins": {"NH2": "doublet", "NH2⁺": "triplet", "NH2⁻": "singlet"}, "in_ωB97M-V_eV": {"adiabatic ionisation energy": 11.11, "adiabatic electron affinity": 0.67}}], "thresholds": [{"bond dissociation energy at 0 K": "Al(NH2) → Al + NH2", "eV": {"ωB97M-V": 4.44, "PBE0-D3(BJ)": 4.21, "r²SCAN-D4": 4.17, "B2GP-PLYP-D3(BJ)": 4.33, "CCSD(T)": 4.37}, "agreement": "They agree on its sign, and span 0.27 eV (6% of ωB97M-V's).", "of_which_eV": {"zero-point": -0.12, "spin–orbit": -0.01}}, {"dissociative ionisation": "e⁻ + Al(NH2) → Al⁺ + NH2 + 2 e⁻", "eV": {"ωB97M-V": 10.09, "PBE0-D3(BJ)": 10.29, "r²SCAN-D4": 10.33, "B2GP-PLYP-D3(BJ)": 10.21, "CCSD(T)": 10.33}, "agreement": "They agree on its sign, and span 0.24 eV (2% of ωB97M-V's).", "of_which_eV": {"zero-point": -0.12, "spin–orbit": 0.0}, "dissociation_energy_of_Al(NH2)⁺_into_these_in_ωB97M-V_eV": 1.61}, {"dissociative ionisation": "e⁻ + Al(NH2) → Al + NH2⁺ + 2 e⁻", "eV": {"ωB97M-V": 15.54, "PBE0-D3(BJ)": 15.3, "r²SCAN-D4": 15.25, "B2GP-PLYP-D3(BJ)": 15.41, "CCSD(T)": 15.49}, "agreement": "They agree on its sign, and span 0.29 eV (2% of ωB97M-V's).", "of_which_eV": {"zero-point": -0.19, "spin–orbit": -0.01}, "dissociation_energy_of_Al(NH2)⁺_into_these_in_ωB97M-V_eV": 7.06}, {"dissociative attachment": "e⁻ + Al(NH2) → Al⁻ + NH2", "eV": {"ωB97M-V": 4.12, "PBE0-D3(BJ)": 3.7, "r²SCAN-D4": 3.58, "B2GP-PLYP-D3(BJ)": 4.02, "CCSD(T)": 3.93}, "agreement": "They agree on its sign, and span 0.54 eV (13% of ωB97M-V's).", "of_which_eV": {"zero-point": -0.12, "spin–orbit": 0.0}}, {"dissociative attachment": "e⁻ + Al(NH2) → Al + NH2⁻", "eV": {"ωB97M-V": 3.77, "PBE0-D3(BJ)": 3.67, "r²SCAN-D4": 3.64, "B2GP-PLYP-D3(BJ)": 3.68, "CCSD(T)": 3.64}, "agreement": "They agree on its sign, and span 0.13 eV (3% of ωB97M-V's).", "of_which_eV": {"zero-point": -0.13, "spin–orbit": -0.01}}, {"ion pair": "e⁻ + Al(NH2) → Al⁺ + NH2⁻ + e⁻", "eV": {"ωB97M-V": 9.42, "PBE0-D3(BJ)": 9.75, "r²SCAN-D4": 9.8, "B2GP-PLYP-D3(BJ)": 9.56, "CCSD(T)": 9.61}, "agreement": "They agree on its sign, and span 0.38 eV (4% of ωB97M-V's).", "of_which_eV": {"zero-point": -0.13, "spin–orbit": 0.0}}]}], "notes": ["In ωB97M-V the lowest dissociative ionisation here is e⁻ + Al(NH2) → Al⁺ + NH2 + 2 e⁻, at 10.09 eV. It's the lowest in the other methods too.", "In ωB97M-V the lowest dissociative attachment here is e⁻ + Al(NH2) → Al + NH2⁻, at 3.77 eV. Another is lower in r²SCAN-D4."]}, "structures": [{"species": "Al(NH2)", "spin": "singlet", "spins_relaxed": ["singlet", "triplet"], "starts_relaxed": {"by the learned potential": 22, "by DFT": 6}, "in_ωB97X-D3(BJ)": {"parts": [{"part": "Al", "count": 1, "Hirshfeld_charge_e": 0.21}, {"part": "NH2", "count": 1, "distances_Å": {"Al–N": 1.797}, "Hirshfeld_charge_e": -0.21}], "zero_point_energy_eV": 0.646, "harmonic_wavenumbers_cm⁻¹": "427 464 755 1560 3561 3650", "atoms_Å": "Al 0.000 0.000 0.000; N -0.979 0.064 -1.506; H -1.988 0.019 -1.553; H -0.611 0.152 -2.445"}}, {"species": "Al(NH2)⁺", "spin": "doublet", "⟨S²⟩_in_ωB97M-V": 0.75, "starts_relaxed": {"by the learned potential": 10, "by DFT": 3}, "in_ωB97X-D3(BJ)": {"parts": [{"part": "Al", "count": 1, "Hirshfeld_charge_e": 1.0, "Hirshfeld_spin": 0.88}, {"part": "NH2", "count": 1, "distances_Å": {"Al–N": 1.723}, "Hirshfeld_charge_e": 0.0, "Hirshfeld_spin": 0.12}], "zero_point_energy_eV": 0.659, "harmonic_wavenumbers_cm⁻¹": "351 636 901 1534 3561 3648", "atoms_Å": "Al 0.000 0.000 0.000; N 1.589 0.654 -0.131; H 1.937 1.156 -0.939; H 2.297 0.588 0.591"}}], "run_times": ["search over shapes, conformers and spins, with the learned potential OrbMol-v2 (4 atoms): 14 s on 4 vCPUs (Intel Xeon).", "ωB97X-D3(BJ) relaxations of a neutral species, with its vibrations, and its single points in four functionals and with spin–orbit coupling, and its ions at that structure, its Hartree–Fock orbitals and its dipole in small fields, in PySCF, 3 runs (1 to 4 atoms): 32 to 71 s each on 4 vCPUs (AMD EPYC).", "CCSD(T) in a quadruple-zeta basis, in PySCF, 8 runs (1 to 4 atoms): 8 to 24 s each on 4 vCPUs (AMD EPYC, Intel Xeon).", "search over the ions' shapes, conformers and spins, with the learned potential OrbMol-v2, 2 runs (3 to 4 atoms): 13 to 16 s each on 4 vCPUs (AMD EPYC).", "ωB97X-D3(BJ) relaxations of a cation, with its vibrations, and its single points in four functionals and with spin–orbit coupling, in PySCF, 3 runs (1 to 4 atoms): 9 to 39 s each on 4 vCPUs (AMD EPYC).", "ωB97X-D3(BJ) relaxations of an anion, in PySCF (4 atoms): 20 s on 4 vCPUs (Intel Xeon).", "ωB97X-D3(BJ) relaxations of an anion, with its vibrations, and its single points in four functionals and with spin–orbit coupling, in PySCF, 2 runs (1 to 3 atoms): 21 to 26 s each on 4 vCPUs (AMD EPYC)."]}